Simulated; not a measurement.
{"formula": "Ag2MgNiF6", "space_group": "Fm-3m", "property": "band gap", "method": {"name": "HSE06, without phonons or spin–orbit coupling", "program": "dft", "known_error": "In our tests on 44 magnetic insulators of 3d metals, HSE06 missed the measured gap, mostly an edge of absorption, by 0.7 eV on average, and was usually too wide."}, "notes": ["Whether the gap is direct is judged in the zone of the magnetic cell, which is twice as large as the crystal's primitive cell and folds its bands.", "Excitations within a partly filled d shell can absorb light far below this gap.", "The remaining notes are on the crystal's structure and ground state.", "r²SCAN+U can choose the wrong magnetic order, or give one to a crystal that really has none."], "values": {"band_gap_eV": 3.68, "gap_type": "indirect", "least_direct_gap_eV": 3.77, "sizes_of_the_largest_moments_within_atomic_spheres_μB": {"Ni": 1.76}}, "structure": {"cell": {"a": 7.862}, "sites": [["Ag", "8c", 0.25, 0.25, 0.25], ["Mg", "4a", 0, 0, 0], ["Ni", "4b", 0.5, 0.5, 0.5], ["F", "24e", 0.248, 0, 0]], "relaxed_in": "r²SCAN+U (U = 2.4 eV on Ni)", "starting_structure": "a calculated one from the Alexandria database"}, "ground_state": {"method": "r²SCAN+U", "program": "dft", "energy_above_hull_meV_per_atom": 24, "band_gap_eV": 2.52, "magnetic_order": "antiferromagnetic"}, "run_times": {"this_property": ["HSE06 single point (20 atoms, 32 k-points, spin-polarised): 31 s on 16 vCPUs (AMD EPYC)."]}}